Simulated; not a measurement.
{"formula": "CuGaGeTe4", "space_group": "I-4", "property": "refractive index and optical absorption", "method": {"name": "r²SCAN with spin–orbit coupling, by independent particles, with the shift that would give HSE06's gap without the coupling, and without excitons, local fields or phonons", "program": "dft", "known_error": "In our tests it missed 15 measured gaps of compounds of Tl, Pb or Bi by 0.4 eV on average, mostly too low, and eight refractive indices were 4% too high."}, "notes": ["Each transition is smeared by 0.1 eV, which limits how well an onset is placed.", "The onsets share the error of HSE06's gap. In our tests on 80 compounds of Cu or Ag, HSE06 missed the measured gap by 0.35 eV on average, and was usually too narrow.", "The remaining notes are on the crystal's structure and ground state.", "r²SCAN+rVV10 puts Cu's and Ag's filled d levels too high, so such a compound's gap is typically 0.6 to 1.1 eV too narrow, and can close.", "With spin–orbit coupling a gap in r²SCAN+rVV10 is usually too narrow, so it needn't be nearer the real one than the gap without."], "values": {"refractive_index_at_long_wavelengths": 3.47, "electronic_permittivity": 12.0, "refractive_index_at_589_nm": 3.82, "refractive_index_at_589_nm_by_polarisation": {"across c": 3.87, "along c": 3.72}, "birefringence_at_long_wavelengths": 0.048, "birefringence_at_589_nm": 0.152, "abbe_number": null, "onset_of_direct_absorption_at_1_per_μm_eV": 1.13, "onset_above_band_gap_eV": 0.55, "onset_of_direct_absorption_at_10_per_μm_eV": 1.62, "direct_absorption_at_589_nm_per_μm": 30, "efficiency_of_an_ideal_solar_cell_0.5_μm_thick_by_direct_absorption_percent": 11.9}, "structure": {"cell": {"a": 5.891, "c": 11.668}, "sites": [["Cu", "2a", 0, 0, 0], ["Ga", "2c", 0, 0.5, 0.25], ["Ge", "2b", 0, 0, 0.5], ["Te", "8g", 0.2271, 0.2667, 0.868]], "relaxed_in": "r²SCAN+rVV10", "starting_structure": "a calculated one, made by putting other elements into a structure from the Materials Project or the Crystallography Open Database and relaxing it with the learned potential PET-OMat"}, "ground_state": {"method": "r²SCAN+rVV10", "program": "dft", "energy_above_hull_meV_per_atom": 0, "magnetic_order": "none"}, "notes_on_the_results": {"notes": ["Every transition is moved up by 0.46 eV, which without the coupling would make the least direct gap 1.26 eV, as in HSE06. The coupling narrows r²SCAN's least direct gap by 0.24 eV, to 0.57 eV, which the shift makes 1.02 eV. It narrows r²SCAN's band gap by 0.21 eV, and the same change turns the 0.79 eV in HSE06 into 0.58 eV.", "Some polarisation reaches 1 per μm at 1.11 eV, and at 1.20 eV all of them do, a spread of 0.09 eV. By axis, it is first reached at 1.11 eV across c and 1.20 eV along c.", "Up to 8 eV, the mean ε₂, smoothed, has peaks of 11 at 2.1 eV, 12 at 3.9 eV and 12 at 4.8 eV.", "Light of 589 nm lies above the direct gap, so the index there is the real part of a complex one, which we haven't tested and which can change fast with the wavelength. The mean index doesn't rise from 656 nm to 486, where it is 4.14 and 3.41, so it has no Abbe number.", "Sunlight (AM1.5G) offers 63.5 mA/cm² above the band gap of 0.58 eV, of which a film 500 nm thick on a mirror, with no reflection at its front, absorbs 43.0 by direct transitions. With only the radiative loss of a perfect absorber with that gap, a film's efficiency would be 11.9%. With so indirect a gap a real film also absorbs with a phonon's help, as silicon does, and could be far more efficient.", "Without the coupling, by the same functional and shift, absorption would reach 1 per μm at 1.33 eV, which is 0.54 eV above its band gap of 0.79 eV; the spread between polarisations would be 0.11 eV; at 589 nm the absorption would be 32 per μm and the index 3.74; a film's efficiency would be 16.0%."]}, "run_times": {"this_property": ["r²SCAN single point, 2 runs (7 atoms): 8 s (4×4×4 k-mesh) and 9 s (200 k-points) on 4 vCPUs (AMD EPYC).", "r²SCAN single point with band energies, 2 runs (7 atoms, 128 k-points): 10 s (bands at 6 k-points) and 19 s (bands at 97 k-points) on 4 vCPUs (AMD EPYC).", "HSE06 single point with band energies (7 atoms, 75 k-points, bands at 3 k-points): 31 s on 16 vCPUs (AMD EPYC).", "HSE06 single point (7 atoms, 75 k-points): 52 s on 16 vCPUs (AMD EPYC).", "r²SCAN+SOC single point with band energies (7 atoms, 75 k-points, with a search for the band edges over many further k-points): 18 s on 16 vCPUs (AMD EPYC).", "r²SCAN+SOC single point with independent-particle optics (7 atoms, 128 k-points, 3,456-point k-mesh for the optics, 74 empty bands): 26 min on 16 vCPUs (AMD EPYC).", "r²SCAN single point with independent-particle optics (7 atoms, 128 k-points, 3,456-point k-mesh for the optics, 37 empty bands): 2.2 min on 16 vCPUs (AMD EPYC).", "r²SCAN single point with independent-particle optics (7 atoms, 144 k-points, 37 empty bands): 5.3 min on 4 vCPUs (AMD EPYC).", "Together these used 8.5 vCPU-hours."]}}